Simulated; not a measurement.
{"formula": "Ca3Ag2Ge2", "space_group": "Pbcm", "property": "orbital make-up of the electronic states", "method": {"name": "r²SCAN, with Löwdin's projections of the states", "program": "our DFT code", "known_error": "In our tests on 61 crystals, our DFT code and VASP agreed within 0.05 eV on a centre and 1 point on a share nine times in ten, but another choice of orbitals often changes a share by 10 to 60% of itself, and typically moves a centre by 0.1 eV, or by 0.3 for an early metal's d and 0.7 for a metal's p."}, "notes": ["Our DFT code projects the states on free atoms' orbitals, made orthogonal by Löwdin's method, and our own script averages over energy, so counts and shares are approximate.", "A shell's centre is the mean energy of the middle 80% of its filled states, over all its element's atoms, and its marks are the means around their 10% and 90% points. Its count includes its share of the bonds, so a formally empty shell has one too.", "Energies are from the Fermi level, and states are counted down to −12 eV, or −17 for Ge 4s and Ge 4p. A shell may have gaps between its marks, so its centre is a mean and needn't be a level. Weight in a distant band can pull a mark far out, and the centre too.", "Densities of states are of both spins, and are converged to about 5%, except beside narrow peaks and in dips. Those at the Fermi level are averaged over about 0.1 eV, so beside a steep edge they take in its tail.", "The rest of the states lies in shells that aren't named, such as most elements' outer s, or in no orbital, as between the atoms. Most metals' empty p shells aren't projected on, so their neighbours' counts and shares take in part of that weight.", "The empty d shell of Ca is projected on for the shares, and not for the counts.", "The d shell of Ca is wide enough to take in part of the neighbours' states, so its weight at the Fermi level can be too high."], "values": {"filled_shells": {"Ag 4d": {"electrons_per_atom": 9.8, "centre_eV": -5.29, "lower_mark_eV": -5.8, "upper_mark_eV": -4.6}, "Ge 4s": {"electrons_per_atom": 1.7, "centre_eV": -8.37, "lower_mark_eV": -9.2, "upper_mark_eV": -3.9}, "Ge 4p": {"electrons_per_atom": 4.1, "centre_eV": -1.98, "lower_mark_eV": -4.6, "upper_mark_eV": -0.6}}, "states_at_the_fermi_level_per_eV_per_atom": 0.15, "mean_states_per_eV_per_atom_in_ranges_from_the_fermi_level": {"−1.5 to 0 eV": 0.45, "−0.3 to 0 eV": 0.19, "0 to 0.3 eV": 0.19, "0 to 1.5 eV": 0.5}, "shares_at_the_fermi_level_percent": {"Ca 3d": 34, "Ge 4p": 31, "Ag 4d": 5, "Ge 4s": 1, "the rest": 29}, "states_at_the_fermi_level_per_eV_per_atom_of_its_element": {"Ca 3d": 0.12, "Ag 4d": 0.028, "Ge 4s": 0.007, "Ge 4p": 0.17}}, "structure": {"cell": {"a": 5.883, "b": 8.013, "c": 13.94}, "sites": [["Ca", "4d", 0.1527, 0.2281, 0.25], ["Ca", "8e", 0.3852, 0.588, 0.1096], ["Ag", "8e", 0.1069, 0.562, 0.5863], ["Ge", "4c", 0.2141, 0.25, 0], ["Ge", "4d", 0.3306, 0.8709, 0.25]], "relaxed_in": "r²SCAN", "starting_structure": "a calculated one from the Alexandria database"}, "ground_state": {"method": "r²SCAN", "program": "our DFT code", "energy_above_hull_meV_per_atom": 26, "magnetic_order": "none"}, "notes_on_the_results": {"notes": ["Within 1.5 eV of the Fermi level the density of states, per eV and atom and averaged over about 0.1 eV, is highest (0.78) at +1.05 eV. Within 1.5 eV of the Fermi level it is lowest (0.14) at +0.05 eV."]}, "run_times": {"this_property": ["Our DFT code, r²SCAN single point with density of states, 2 runs (28 atoms, 90 k-points, 440-point k-mesh for the density of states): 64 s to 2.3 min each on 16 vCPUs.", "Of these, the runs added for the analysis of the shells (methods run: r²SCAN) used 36 vCPU-minutes.", "Of these, the runs added for the analysis of the Fermi level (methods run: r²SCAN) used 17 vCPU-minutes.", "A calculation may also rest on runs that weren't added for it."]}}